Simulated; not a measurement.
{"formula": "Ba2Fe2P2N", "space_group": "C2/m", "property": "electric field gradients and quadrupole couplings", "method": {"name": "r²SCAN", "program": "dft", "known_error": "In our tests on 74 crystals, none a known magnet or with a U, 83 quadrupole couplings lay typically 10% from the measured ones, but small ones can be far off, and in four salts with nearly degenerate d orbitals Fe's Mössbauer splittings were mostly 1.6 to 3 times too large."}, "notes": ["The gradients are for atoms at rest. Vzz is the tensor's principal value of largest size. A coupling is the size of eQVzz/h, for the isotope's tabulated quadrupole moment Q (Stone, IAEA, INDC(NDS)-0833, 2021).", "The gradients are those of the magnetic state, whose order, uneven filling of the orbitals or slight distortion can give a site a gradient or an asymmetry that the structure's symmetry forbids. Where it makes a site's atoms differ, the largest is given. An NQR line leaves out the hyperfine field of that order, which would split it.", "The remaining notes are on the crystal's structure and ground state.", "r²SCAN's large moments can open a gap in a chalcogenide or pnictide of Fe, Co or Ni that is really a metal, as FeSe is, though a real gap may also be over twice as wide.", "r²SCAN can choose the wrong magnetic order, or give one to a crystal that really has none."], "caution": "The crystal's structure or ground state is in some doubt; see the notes after the results.", "values": {"sites": {"Ba": {"Vzz_1e21_V_per_m2": -1.3, "asymmetry": 0.43, "isotope": "137Ba", "quadrupole_coupling_size_MHz": 7.4, "highest_NQR_line_MHz": 3.82}, "Fe": {"Vzz_1e21_V_per_m2": 3.17, "asymmetry": 0.48}, "P": {"Vzz_1e21_V_per_m2": -0.74, "asymmetry": 0.58}, "N": {"Vzz_1e21_V_per_m2": -1.18, "asymmetry": 0.23, "Vzz_axis": "towards a neighbouring Fe", "isotope": "14N", "quadrupole_coupling_size_MHz": 0.584, "highest_NQR_line_MHz": 0.472}}}, "structure": {"cell": {"a": 11.454, "b": 3.992, "c": 7.459, "beta": 122.07}, "sites": [["Ba", "4i", 0.447, 0, 0.6922], ["Fe", "4i", 0.1799, 0, 0.0649], ["P", "4i", 0.2002, 0, 0.7648], ["N", "2a", 0, 0, 0]], "relaxed_in": "r²SCAN", "starting_structure": "a calculated one from the Alexandria database"}, "ground_state": {"method": "r²SCAN", "program": "dft", "energy_above_hull_meV_per_atom": 0, "magnetic_order": "antiferromagnetic"}, "notes_on_the_results": {"notes": ["By Löwdin's projections, N's p orbital along the axis of Vzz holds 1.43 electrons, and the two across it 1.40 each on average. These counts move charge from anions to cations, so they compare only between sites with like neighbours, and to about 0.03 electron. In our tests an imbalance of under 0.2 electron followed the gradient poorly.", "The remaining notes are on the crystal's structure and ground state.", "In its magnetic order, a distortion shifts atoms by up to 0.03 Å, which is averaged out in the structure that is given."]}, "run_times": {"this_property": ["r²SCAN single point with electric field gradients (28 atoms, 72 k-points, spin-polarised): 43 s on 16 vCPUs (AMD EPYC).", "r²SCAN single point (28 atoms, 72 k-points, spin-polarised): 58 s on 16 vCPUs (AMD EPYC).", "Together these used 27 vCPU-minutes."]}}